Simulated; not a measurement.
{"material": "amorphous Al₇₆Hf₁₈La₆ oxide", "family": "amorphous high-κ oxides", "design": {"base": "Al", "second": "Hf", "second_percent": 18, "third": "La", "third_percent": 6, "fourth": null, "fourth_percent": 0, "nitrogen": 0}, "nominal_atomic_percent": {"Al": 29.34, "Hf": 6.95, "La": 2.32, "O": 61.39}, "method": "The learned potential PET-MAD-S 1.6 cooled 6 melts of about 101 atoms (starting temperature 2900 to 3400 K) at 65 to 74 K/ps, with its pressure corrected to DFT's, to 45% of their starting temperature, and then to 300 K in a few ps. r²SCAN+rVV10 then relaxed each glass's atoms and volume at 0 K. Springs kept the hot anions from pairing. So fast a quench leaves more disorder than a real glass has, and the composition may really crystallise or unmix. VASP then calculated the cells in r²SCAN+rVV10 at one k-point, without spin. A cell counts as relaxed if no force is over 0.15 eV/Å. A learned potential proposes how the ions follow a strain or a field, and directions in which it slides are pinned. That can leave one cell's modulus a fifth too high. The moduli are Voigt's averages, an upper bound. Neighbours are counted within 1.32 times the cation's usual distance to its three nearest anions, and their means are over the cations. The mean bond length averages each kind of bond's median. The formation energy is from the elements' crystals and molecules, whose runs had their own cutoff and k-meshes, with no correction. The electrons' responses are plain r²SCAN's. The spectrum is of independent electrons on a finer mesh, with the empty bands raised by HSE06's shift. Tauc's line is fitted where α is 30,000 to 200,000 per cm, and no gap is given where it ends well below the cells' lowest transitions. The index is at 633 nm, from ε∞ in a finite field, with that spectrum's dispersion.", "check_against_measurements": {"summary": "Against measurements on dense films and bulk glasses of oxides and oxynitrides, this method's mean error, and its root-mean-square error in a change, were: density 1% low and 5% (45 cases); Young's modulus 18% low and 21% (29 cases); index 1% high and 3% (34 cases); dielectric constant κ 3% low and 37% (76 cases); Tauc gap 13% low and 23% (31 cases, and 1 with no value). Over amorphous materials of all sorts, they were 1% high and 2% for 50 bond lengths, and 1% high and 13% for 53 coordination numbers. No formation energy or thermal conductivity was compared.", "properties": {"density": {"bar": "met", "least_change_taken_as_resolved": "12%"}, "Young's modulus": {"bar": "missed, with an error in a change of 21% (23% among films), against a bar of 11% and 64% for predicting no change", "least_change_taken_as_resolved": "26%"}, "refractive index": {"bar": "missed, with an error in a change of 4.1% among films, against a bar of 3.5% and 19% for predicting no change", "least_change_taken_as_resolved": "7%"}, "dielectric constant κ": {"bar": "missed, with an error in a change of 37% (45% among films), against a bar of 15% and 90% for predicting no change", "least_change_taken_as_resolved": "57%"}, "Tauc gap": {"bar": "missed, with an error in a change of 23%, against a bar of 9% and 39% for predicting no change", "least_change_taken_as_resolved": "26%"}, "mean bond length": {"bar": "missed, with an error in a change of 2.7% among films, against a bar of 2% and 22% for predicting no change", "least_change_taken_as_resolved": "4%"}, "mean coordination number": {"bar": "missed, with an error in a change of 13% (15% among films), against a bar of 10% and 69% for predicting no change", "least_change_taken_as_resolved": "17%"}}}, "density_g_per_cm3": {"mean": 4.846, "standard_error": 0.037, "cells": 6}, "youngs_modulus_gpa": {"mean": 143.658, "standard_error": 5.775, "cells": 6}, "refractive_index": {"mean": 1.793, "standard_error": 0.004, "cells": 4}, "static_dielectric_constant": {"mean": 11.994, "standard_error": 0.235, "cells": 4}, "tauc_gap_ev": {"mean": 5.958, "standard_error": 0.032, "cells": 4}, "mean_coordination": {"mean": 5.115, "standard_error": 0.053, "cells": 6}, "mean_bond_length_angstrom": {"mean": 1.943, "standard_error": 0.006, "cells": 6}, "formation_energy_ev_per_atom": {"mean": -3.361, "standard_error": 0.006, "cells": 6}, "reuss_lower_bound_on_youngs_modulus_gpa": 124.679, "neighbours": {"Al": {"O": {"number": 4.579, "median_distance_angstrom": 1.801}}, "Hf": {"O": {"number": 6.548, "median_distance_angstrom": 2.126}}, "La": {"O": {"number": 7.643, "median_distance_angstrom": 2.558}}, "O": {"Al": {"number": 2.191, "median_distance_angstrom": 1.801}, "Hf": {"number": 0.739, "median_distance_angstrom": 2.126}, "La": {"number": 0.288, "median_distance_angstrom": 2.558}}}, "spectrum": {"note": "Near and below the gap it includes the defect states that so fast a quench leaves.", "photon_energy_ev": [5.0, 5.5, 6.0, 6.5, 7.0, 7.5, 8.0, 8.5, 9.0], "epsilon_2": [0.004, 0.011, 0.049, 0.22, 0.695, 1.35, 2.035, 2.363, 2.548]}, "notes_on_the_results": {"remarks": ["HSE06's highest filled and lowest empty levels at Γ, which may be a defect's, lie 5.44, 5.44, 4.30, 5.80 eV apart in the cells. It puts the six levels on each side of the gap 1.25 eV further apart, on average, than r²SCAN does.", "Tauc's line is fitted to the cells' mean r²SCAN spectrum of independent electrons, raised by that much, where α is 30,000 to 200,000 cm⁻¹. α first reaches 10,000 cm⁻¹ at 6.10 eV and 100,000 cm⁻¹ at 6.95 eV.", "The cells' own indices are 1.789, 1.798, 1.786, 1.801, and those cells' mean density is 4.825 g/cm³."]}, "run_times": ["melt and quench on the learned potential PET-MAD-S 1.6 (with VASP's single points, to correct its pressure), 6 runs (101 atoms): 6,147 to 8,657 s each on 4 vCPUs (AMD EPYC).", "r²SCAN+rVV10 relaxation in VASP, 6 runs (101 atoms): 241 to 598 s each on 16 vCPUs (AMD EPYC).", "r²SCAN response to a field in VASP, 4 runs (101 atoms): 1,224 to 1,772 s each on 16 vCPUs (AMD EPYC).", "r²SCAN+rVV10 force constants in VASP, 4 runs (101 atoms): 571 to 893 s each on 16 vCPUs (AMD EPYC).", "r²SCAN+rVV10 elastic constants in VASP, 6 runs (101 atoms): 935 to 1,313 s each on 16 vCPUs (AMD EPYC).", "HSE06 levels in VASP, 4 runs (101 atoms): 147 to 249 s each on 16 vCPUs (AMD EPYC, Intel Xeon).", "r²SCAN optical spectrum in VASP, 4 runs (101 atoms): 574 to 758 s each on 16 vCPUs (AMD EPYC)."]}